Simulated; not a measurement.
{"formula": "Al2SbAs", "space_group": "I-42d", "property": "vacancy", "of": {"defect": "Al vacancy", "charge": 0}, "method": {"name": "r²SCAN+rVV10 supercell, relaxed in a fixed cell", "program": "dft", "known_error": "In 25 pure metals the vacancy's energy was 0.3 eV from the measured one on average and up to 1.1 eV off, and five vacancies other than O's in compounds with a gap were 0.2 to 1.1 eV too low; no alloy or metallic compound was checked, and of magnetic compounds only two oxides, whose O vacancies were 0.3 and 0.9 eV too high."}, "notes": ["It is in a supercell of 64 atoms that repeats every 11.8 Å.", "In the compound the chemical potential of Al is at most its element's, and wherever it is lower, the vacancy costs less by as much.", "Only the neutral defect was calculated, though in a crystal with a gap a charged one may cost less.", "The values leave out spin–orbit coupling.", "The remaining notes are on the crystal's structure and ground state.", "The gap in r²SCAN+rVV10 is typically 20 to 30% too narrow, by our tests.", "With spin–orbit coupling a gap in r²SCAN+rVV10 is usually too narrow, so it needn't be nearer the real one than the gap without."], "structure": {"cell": {"a": 5.914, "c": 11.784}, "sites": [["Al", "8d", 0.2763, 0.25, 0.125], ["Sb", "4a", 0, 0, 0], ["As", "4b", 0, 0, 0.5]], "relaxed_in": "r²SCAN+rVV10", "starting_structure": "a calculated one from the Alexandria database"}, "values": {"formation_energy_with_its_atom_put_in_its_element_eV": 3.64, "the_same_with_no_atom_moved_eV": 4.04, "element_as": "fcc Al (space group Fm-3m)", "change_of_net_moment_muB": null}, "ground_state": {"method": "r²SCAN+rVV10", "program": "dft", "energy_above_hull_meV_per_atom": 18, "magnetic_order": "none"}, "notes_on_the_results": {"notes": ["Relaxing moves the nearest atoms: 2 As by 0.13 Å inwards; 2 Sb by 0.36 Å inwards. The only distance that shortens by 0.4 Å or more, to under 3.6 Å, is Sb–Sb, from 4.17 to 3.26 Å.", "It has no moment in this cell, where both spins share an odd number of electrons equally, though a lone vacancy would have at least one unpaired. The crystal's gap in r²SCAN+rVV10 is 1.52 eV, and the vacancy leaves 3.0 empty states in it, about 0.3 eV above the valence band (from −0.2 to 0.6 eV in this cell).", "A learned potential (PET-OMat) gave DFT its first guess, and found no other low minimum by pushing the atoms around this vacancy. From the undistorted crystal, DFT reached the same energy. Six further starting structures for DFT had a new bond between two of the vacancy's anions, or one anion moved into the empty site. Those gave no clearly lower form. Also relaxed: the same site from a starting structure with an anion in the empty site, 0.60 eV higher (its largest move is Sb's 2.02 Å, its shortest new contact is As–Sb at 2.68 Å and its highest filled level lies about 0.3 eV above the valence band); the same site from a starting structure with an anion in the empty site, 1.02 eV higher (its largest move is As's 2.33 Å, its shortest new contact is As–As at 2.51 Å and its highest filled level lies about 0.7 eV above the valence band)."]}, "run_times": {"this_property": ["The learned potential PET-OMat, relaxations of a supercell with a vacancy (63 atoms, 1 defect position): 29 s on 16 vCPUs (AMD EPYC).", "r²SCAN+rVV10 relaxation in a fixed cell, 6 runs (9 k-points): from 30 s (64 atoms, 4 steps) to 2.5 min (63 atoms, spin-polarised, 8 steps) on 16 vCPUs (AMD EPYC), summing to 7.8 min.", "r²SCAN+rVV10 single point, 7 runs (63 atoms): from 39 s (16 k-points) to 77 s (9 k-points, spin-polarised) on 16 vCPUs (AMD EPYC), summing to 6.3 min.", "r²SCAN+rVV10 single point, 4 runs: from 7 s (8 atoms, 72 k-points) to 3.3 min (63 atoms, 9 k-points, spin-polarised) on 4 vCPUs (Intel Xeon), summing to 4.6 min.", "r²SCAN+rVV10 single point, 2 runs (63 atoms, 9 k-points, spin-polarised): 5 s each on one H100 GPU.", "r²SCAN+rVV10 single point, 7 runs (63 atoms, 9 k-points, spin-polarised): 46 s to 2.7 min each on 16 vCPUs, summing to 10 min.", "r²SCAN+rVV10 relaxation in a fixed cell, 3 runs (63 atoms, 9 k-points): from 47 s to 97 s (both of those: 9 steps) on 16 vCPUs (AMD EPYC), summing to 3.3 min.", "r²SCAN+rVV10 relaxation in a fixed cell, 2 runs (63 atoms, 9 k-points): 5 s (7 steps) and 6 s (9 steps) on one H100 GPU.", "Together these used 7.9 vCPU-hours and 19 s of an H100.", "Its runs, timed or not, include those on the perfect crystal, but not any shared ones behind its element's energy."]}}